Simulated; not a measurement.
{"formula": "CdZnSe2", "space_group": "R3m", "property": "electric field gradients and quadrupole couplings", "method": {"name": "r²SCAN+rVV10", "program": "dft", "known_error": "In our tests on 74 crystals, 83 quadrupole couplings of various elements lay typically 10% from the measured ones, and within 25% four times in five, though small ones can be far off."}, "notes": ["The gradients are for atoms at rest. Vzz is the tensor's principal value of largest size. A coupling is the size of eQVzz/h, for the isotope's tabulated quadrupole moment Q (Stone, IAEA, INDC(NDS)-0833, 2021). A site's number counts its element's sites in the structure's order.", "The remaining notes are on the crystal's structure and ground state.", "The gap in r²SCAN+rVV10 is typically 20 to 30% too narrow, by our tests."], "values": {"sites": {"Cd": {"Vzz_1e21_V_per_m2": -0.92, "asymmetry": 0.0}, "Zn": {"Vzz_1e21_V_per_m2": -0.6, "asymmetry": 0.0, "Vzz_axis": "along c (towards a neighbouring Se)", "isotope": "67Zn", "quadrupole_coupling_size_MHz": 1.76, "highest_NQR_line_MHz": 0.529}, "Se1": {"Vzz_1e21_V_per_m2": -2.52, "asymmetry": 0.0}, "Se2": {"Vzz_1e21_V_per_m2": 5.29, "asymmetry": 0.0}}}, "structure": {"cell": {"a": 4.135, "c": 20.51}, "sites": [["Cd", "3a", 0, 0, 0], ["Zn", "3a", 0, 0, 0.4974], ["Se", "3a", 0, 0, 0.1282], ["Se", "3a", 0, 0, 0.6161]], "relaxed_in": "r²SCAN+rVV10", "starting_structure": "a calculated one from the Materials Project"}, "ground_state": {"method": "r²SCAN+rVV10", "program": "dft", "energy_above_hull_meV_per_atom": 27, "magnetic_order": "none"}, "notes_on_the_results": {"notes": ["The remaining notes are on the crystal's structure and ground state.", "Another structure of this formula, one built by analogy in space group I-42d, lies 23 meV per atom below the crystal."]}, "run_times": {"this_property": ["r²SCAN+rVV10 single point with electric field gradients (4 atoms, 392 k-points): 12 s on 4 vCPUs (AMD EPYC)."]}}